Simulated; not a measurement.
{"material": "amorphous SiO₂/largely crystalline HfO₂ with an oxide layer of 75% B and 25% Tm", "family": "dipole layers between amorphous silica and largely crystalline hafnia", "design": {"dopant": "Tm", "codopant": "B", "share": 75}, "added_cations_1e14_per_cm2": {"B": 5.44, "Tm": 1.81}, "method": "Learned potentials made this structure. NEP89 quenched the two films, and PET-MAD relaxed them, and then, with every mass set to 25 u, melted the middle of the stack at 5000 K, held it at 3200 K for 4.5 ps, cooled it to 1400 K in 9 ps and then to 100 K, and relaxed it. r²SCAN in our DFT code at 500 eV (PAW, Γ point, dipole correction) then relaxed it for up to 12 steps, towards 0.12 eV/Å. Atoms tagged 0 stayed where the potentials put them, and those tagged 2 moved as one body. The undoped stacks' and crystalline oxides' values were calculated beforehand in our DFT code, with the same PAW files. A threshold shift is the vacuum step of a blank, which is the same stack with a layer of HfO₂, less this stack's. The learned potential is poor for open 4f shells, so it melted Lu in place of Tm, and only the DFT relaxation tells the two apart. There Tm is trivalent, with its 4f electrons held in the core, so their levels are left out of the gap.", "check_against_measurements": "This method missed its check: for six elements, differences between mean shifts were 0.32 V off, where 0.25 was allowed and predicting no change gives 0.44. That supports a large change's direction, and not its size. The other quantities are unchecked. No measured shift was compared for B. No measured shift was compared for Tm.", "limits": "There is no silicon channel, gate metal or fixed charge, and the layer was put at the interface by hand. The potentials have no explicit long-range electrostatics. PET-MAD's energies favour large dipoles more than r²SCAN's do, so it probably exaggerates differences between layers. The slab's free faces can set its gap. The melt's height is fixed by an assumed volume for each oxide, which the added thickness mostly repeats.", "note": "This is one small glass. Its step scatters from glass to glass by 0.6 to 1.2 V, depending on the layer, so only the mean of many is a prediction. A state's shares are as our DFT code divides it among the atoms, and another division would give other shares.", "caution": "Some of these results are doubtful; see the notes after them.", "zero_of_the_shifts": "The blank only adds HfO₂ to HfO₂, which should shift nothing, yet its vacuum step lies 0.26 ± 0.05 V from that of the stack with no layer, for an unknown cause. So the zero of these shifts is unsure by about that much, and those from the blank were mostly more negative than the measured ones. This layer's mean shift is negative from the blank and positive from the stack with no layer, so the calculation doesn't show which way it moves a threshold.", "threshold_shift_of_all_cells_V": {"mean": -0.228, "standard_error": 0.086, "cells": 127, "mean_from_the_stack_with_no_layer": 0.036}, "r2SCAN": {"vacuum_step_hafnia_less_silica_eV": -1.814, "slab_gap_eV": 4.437, "highest_filled_state_shares": {"O": 0.95, "Si": 0.03, "Hf": 0.0, "B": 0.0, "Tm": 0.01}, "lowest_empty_state_shares": {"O": 0.39, "Si": 0.0, "Hf": 0.61, "B": 0.0, "Tm": 0.0}, "threshold_shift_V": 0.518, "largest_force_left_eV_per_angstrom": 0.414, "dopants": {"B": {"effective_coordination_number": 2.95, "oxygen_bond_angstrom": 1.372, "share_of_its_oxygens_on_Si": 0.12, "share_of_its_oxygens_on_Hf": 0.75}, "Tm": {"effective_coordination_number": 5.26, "oxygen_bond_angstrom": 2.228, "share_of_its_oxygens_on_Si": 0.58, "share_of_its_oxygens_on_Hf": 0.5}}, "Si_O_Si_bridges": 44, "oxygens_on_one_Si": 8, "O_O_bonds": 0}, "structure_from_the_learned_potentials": {"cell_angstrom": [10.5, 10.5, 29.0], "elements": "O O Si O O O O Si O O O Si O O O Si O Si Si O O O O O O O Si O Si Si O O O Si O O Si O Si O Si O O O O Si O O Si O Si O O O O Si O O Si O O Si Si O O Si Si O Si Si O O O O Hf O O O O O O O O O Hf Hf O Hf Hf O O Hf O Hf O O O Hf O Hf Hf O O O O O O Hf Hf O O O Hf Hf O O Hf O Hf O O Hf O O O Hf O O O O Hf Hf O Hf O O O Hf O O O O Hf Hf B O O O O O B B O O O B B Tm O O B O Tm O", "tags": "10001001100001100100101100100110101011111001100111110011100001001111001122121112221222121112211211212121222122111212121122221221111222112111212111111111111111111111", "positions_angstrom": [[6.352, 9.125, 9.978], [10.329, 9.98, 5.549], [3.38, 1.358, 6.252], [6.757, 5.049, 8.446], [0.63, 9.31, 10.093], [6.169, 8.656, 5.748], [4.841, 9.188, 7.931], [3.534, 8.968, 11.771], [8.125, 5.984, 12.467], [3.032, 5.545, 5.323], [8.821, 7.913, 5.625], [7.364, 7.682, 6.292], [7.902, 3.769, 6.477], [8.248, 7.482, 10.403], [3.344, 2.084, 10.681], [0.332, 0.782, 6.367], [10.494, 8.426, 7.657], [4.171, 2.077, 9.303], [10.331, 9.633, 8.746], [9.469, 2.91, 8.473], [9.249, 4.264, 10.86], [4.723, 3.605, 9.073], [4.948, 5.946, 10.14], [5.355, 0.945, 9.438], [10.488, 4.592, 6.769], [1.016, 7.548, 5.358], [10.21, 3.531, 9.787], [3.54, 8.05, 5.986], [9.413, 3.357, 6.912], [4.164, 5.937, 11.547], [8.778, 1.561, 12.027], [0.295, 0.471, 7.97], [0.409, 2.345, 10.677], [10.304, 8.426, 6.027], [4.007, 7.468, 11.906], [1.853, 0.997, 5.931], [0.546, 9.225, 11.711], [7.306, 8.296, 12.928], [5.067, 0.542, 13.575], [7.695, 3.548, 13.079], [10.376, 1.697, 12.069], [9.912, 2.078, 6.045], [6.963, 6.157, 5.988], [6.674, 4.178, 10.87], [0.827, 4.582, 9.243], [3.625, 4.202, 6.09], [1.872, 6.428, 7.489], [2.004, 8.841, 12.237], [7.693, 8.538, 9.318], [3.734, 9.514, 10.267], [5.775, 4.664, 9.63], [0.408, 0.222, 12.311], [3.558, 1.579, 7.859], [3.666, 2.724, 5.4], [6.178, 1.359, 12.721], [5.052, 9.856, 9.383], [4.473, 9.808, 12.767], [4.324, 0.111, 5.785], [2.386, 6.914, 6.005], [5.187, 4.408, 6.457], [7.48, 7.823, 7.891], [8.399, 7.581, 12.026], [4.714, 9.126, 6.329], [2.556, 3.998, 7.313], [9.912, 8.197, 12.231], [7.952, 4.512, 11.797], [7.644, 1.923, 13.125], [3.804, 1.508, 14.015], [6.7, 4.818, 6.834], [1.29, 4.928, 7.725], [9.918, 4.156, 14.617], [8.757, 9.753, 9.132], [6.425, 5.741, 23.612], [1.174, 8.495, 21.852], [4.775, 4.291, 16.116], [1.166, 5.768, 21.66], [2.527, 10.305, 16.237], [2.699, 7.016, 19.566], [8.581, 5.432, 17.669], [4.678, 8.497, 21.84], [4.677, 0.522, 21.655], [6.425, 0.491, 23.608], [9.424, 8.437, 16.474], [2.922, 5.743, 23.606], [9.927, 9.615, 22.149], [8.173, 1.778, 23.244], [5.129, 0.133, 17.71], [8.173, 7.027, 23.242], [1.186, 0.803, 19.601], [2.947, 4.566, 20.062], [0.832, 10.18, 17.892], [4.674, 1.78, 23.238], [4.673, 3.246, 21.849], [4.94, 0.99, 19.593], [6.482, 5.112, 19.932], [9.924, 8.18, 23.677], [5.168, 7.636, 18.816], [8.31, 1.076, 19.634], [6.422, 8.182, 23.664], [6.403, 8.901, 18.155], [4.674, 7.032, 23.233], [2.442, 8.485, 17.766], [6.422, 2.932, 23.673], [5.595, 0.15, 15.073], [1.17, 3.243, 21.849], [9.922, 5.738, 23.612], [8.18, 8.492, 21.851], [9.796, 8.682, 18.389], [9.92, 4.362, 22.142], [9.921, 2.93, 23.669], [6.367, 9.962, 19.987], [9.923, 4.676, 20.045], [8.316, 5.885, 19.505], [2.921, 4.363, 22.142], [7.999, 7.881, 18.968], [2.928, 8.182, 23.663], [3.994, 1.102, 16.104], [9.928, 0.49, 23.621], [7.252, 1.265, 16.345], [5.603, 2.436, 16.374], [2.922, 2.931, 23.669], [2.927, 9.614, 22.138], [8.18, 0.516, 21.664], [4.676, 5.767, 21.656], [8.025, 0.035, 17.877], [1.173, 1.778, 23.241], [2.929, 0.49, 23.606], [3.726, 4.172, 14.21], [8.499, 6.644, 15.201], [8.29, 2.778, 16.856], [4.57, 5.88, 19.535], [6.424, 4.363, 22.143], [8.171, 3.239, 21.849], [1.171, 7.029, 23.241], [10.074, 1.942, 19.458], [6.561, 2.084, 19.522], [8.172, 5.766, 21.66], [1.219, 5.378, 19.365], [4.5, 5.113, 17.772], [2.688, 9.445, 19.939], [1.17, 0.52, 21.66], [1.214, 2.9, 15.527], [6.431, 9.615, 22.138], [8.473, 4.576, 15.959], [8.366, 7.751, 15.993], [0.661, 2.629, 13.227], [0.035, 7.025, 19.044], [9.853, 9.927, 20.027], [6.595, 4.804, 15.391], [2.957, 4.919, 11.682], [0.37, 3.257, 14.526], [4.345, 5.36, 13.959], [3.003, 1.551, 19.327], [3.143, 2.917, 16.704], [4.491, 6.214, 15.001], [2.635, 8.313, 19.137], [1.954, 9.651, 17.245], [2.851, 2.99, 12.479], [5.169, 5.552, 12.841], [8.075, 1.346, 14.552], [1.834, 3.432, 16.669], [1.341, 4.297, 17.581], [6.536, 6.88, 14.321], [7.029, 8.167, 16.24]]}, "structure_after_r2SCAN": {"cell_angstrom": [10.5, 10.5, 29.0], "elements": "O O Si O O O O Si O O O Si O O O Si O Si Si O O O O O O O Si O Si Si O O O Si O O Si O Si O Si O O O O Si O O Si O Si O O O O Si O O Si O O Si Si O O Si Si O Si Si O O O O Hf O O O O O O O O O Hf Hf O Hf Hf O O Hf O Hf O O O Hf O Hf Hf O O O O O O Hf Hf O O O Hf Hf O O Hf O Hf O O Hf O O O Hf O O O O Hf Hf O Hf O O O Hf O O O O Hf Hf B O O O O O B B O O O B B Tm O O B O Tm O", "tags": "10001001100001100100101100100110101011111001100111110011100001001111001122121112221222121112211211212121222122111212121122221221111222112111212111111111111111111111", "positions_angstrom": [[6.373, 9.104, 9.981], [10.329, 9.98, 5.549], [3.38, 1.358, 6.252], [6.757, 5.049, 8.446], [0.667, 9.293, 10.079], [6.169, 8.656, 5.748], [4.841, 9.188, 7.931], [3.456, 8.971, 11.671], [8.108, 5.947, 12.462], [3.032, 5.545, 5.323], [8.821, 7.913, 5.625], [7.364, 7.682, 6.292], [7.902, 3.769, 6.477], [8.297, 7.453, 10.385], [3.404, 1.984, 10.645], [0.332, 0.782, 6.367], [10.494, 8.426, 7.657], [4.224, 2.059, 9.271], [10.331, 9.633, 8.746], [9.469, 2.91, 8.473], [9.232, 4.258, 10.849], [4.723, 3.605, 9.073], [4.892, 6.0, 10.064], [5.458, 0.969, 9.345], [10.488, 4.592, 6.769], [1.016, 7.548, 5.358], [10.211, 3.532, 9.777], [3.54, 8.05, 5.986], [9.413, 3.357, 6.912], [3.94, 5.972, 11.368], [8.658, 1.725, 11.743], [0.295, 0.471, 7.97], [0.428, 2.322, 10.633], [10.304, 8.426, 6.027], [3.267, 7.399, 11.465], [1.853, 0.997, 5.931], [0.532, 9.225, 11.697], [7.492, 8.322, 12.899], [5.12, 0.313, 13.42], [7.593, 3.499, 13.054], [10.254, 1.662, 11.958], [9.912, 2.078, 6.045], [6.963, 6.157, 5.988], [6.605, 4.238, 10.89], [0.819, 4.593, 9.243], [3.625, 4.202, 6.09], [1.872, 6.428, 7.489], [2.029, 9.358, 12.309], [7.716, 8.52, 9.323], [3.794, 9.641, 10.254], [5.741, 4.704, 9.616], [-0.073, 0.115, 12.252], [3.558, 1.579, 7.859], [3.666, 2.724, 5.4], [6.162, 1.198, 12.543], [5.116, 9.886, 9.354], [4.611, 9.442, 12.726], [4.324, 0.111, 5.785], [2.386, 6.914, 6.005], [5.187, 4.408, 6.457], [7.48, 7.823, 7.891], [8.522, 7.512, 12.0], [4.714, 9.126, 6.329], [2.556, 3.998, 7.313], [10.099, 7.98, 12.175], [7.923, 4.481, 11.781], [7.588, 1.864, 12.944], [3.853, 1.3, 13.826], [6.7, 4.818, 6.834], [1.29, 4.928, 7.725], [9.981, 4.173, 14.436], [8.766, 9.749, 9.152], [6.579, 5.765, 23.477], [1.328, 8.519, 21.717], [4.888, 4.259, 15.946], [1.32, 5.791, 21.525], [2.634, 10.284, 16.076], [2.868, 7.012, 19.424], [8.661, 5.354, 17.538], [4.832, 8.521, 21.705], [4.831, 0.546, 21.52], [6.579, 0.515, 23.473], [9.546, 8.452, 16.331], [3.076, 5.766, 23.471], [10.081, 9.639, 22.014], [8.327, 1.802, 23.11], [5.25, 0.138, 17.568], [8.327, 7.051, 23.107], [1.307, 0.801, 19.459], [3.088, 4.573, 19.926], [0.987, 10.142, 17.768], [4.828, 1.804, 23.104], [4.827, 3.269, 21.714], [5.06, 0.991, 19.45], [6.641, 5.099, 19.834], [10.078, 8.204, 23.542], [5.312, 7.598, 18.653], [8.426, 1.061, 19.489], [6.576, 8.206, 23.529], [6.523, 8.904, 18.031], [4.828, 7.056, 23.098], [2.652, 8.495, 17.637], [6.576, 2.956, 23.538], [5.677, 0.018, 14.928], [1.324, 3.267, 21.714], [10.076, 5.762, 23.477], [8.334, 8.516, 21.716], [9.92, 8.69, 18.242], [10.074, 4.386, 22.007], [10.075, 2.954, 23.534], [6.514, 9.97, 19.848], [10.087, 4.703, 19.906], [8.46, 5.879, 19.36], [3.075, 4.387, 22.007], [8.132, 7.873, 18.825], [3.082, 8.205, 23.528], [4.11, 1.057, 15.927], [10.082, 0.513, 23.486], [7.378, 1.21, 16.123], [5.733, 2.389, 16.068], [3.076, 2.955, 23.534], [3.081, 9.638, 22.003], [8.334, 0.54, 21.529], [4.83, 5.791, 21.521], [8.156, 0.039, 17.728], [1.327, 1.802, 23.106], [3.083, 0.514, 23.471], [3.852, 4.182, 14.01], [8.577, 6.673, 15.075], [8.392, 2.754, 16.54], [4.731, 5.841, 19.392], [6.578, 4.387, 22.008], [8.325, 3.262, 21.714], [1.325, 7.053, 23.106], [10.195, 1.926, 19.296], [6.683, 2.077, 19.369], [8.326, 5.79, 21.525], [1.374, 5.397, 19.21], [4.767, 4.939, 17.695], [2.877, 9.445, 19.811], [1.324, 0.544, 21.525], [1.294, 2.932, 15.359], [6.585, 9.638, 22.003], [8.537, 4.612, 15.769], [8.481, 7.783, 15.855], [0.597, 2.488, 13.152], [0.188, 7.036, 18.849], [9.99, 9.925, 19.892], [6.661, 4.89, 15.231], [2.953, 4.752, 11.514], [0.391, 3.225, 14.382], [4.296, 5.47, 13.872], [3.119, 1.555, 19.182], [3.252, 2.885, 16.496], [4.473, 6.196, 15.003], [2.829, 8.315, 19.003], [2.111, 9.632, 17.111], [2.855, 2.88, 12.412], [4.927, 5.962, 12.729], [8.129, 1.208, 14.301], [1.954, 3.44, 16.488], [1.508, 4.32, 17.41], [6.548, 6.966, 14.252], [7.146, 8.208, 16.122]]}, "notes_on_the_results": {"known_limit": "Where our DFT code holds a lanthanide's 4f shell in the core, it uses pslibrary's PAW files with an added f projector. That projector was set by agreement with VASP, so a repeat in VASP isn't wholly independent. "}, "run_times": ["melt and quench of 2 cells with the learned potential PET-MAD, 64 runs (164 atoms): 2,099 to 4,952 s each on 4 vCPUs (AMD EPYC, Intel Xeon).", "r²SCAN relaxation in our DFT code, 128 runs (164 atoms): 104 to 811 s each on 16 vCPUs (AMD EPYC, Intel Xeon).", "HSE06 single point in our DFT code, 4 runs (164 atoms): 453 to 1,046 s each on 16 vCPUs (AMD EPYC, Intel Xeon)."]}